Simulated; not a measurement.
{"material": "amorphous SiO₂/largely crystalline HfO₂ with an oxide layer of 75% Ti and 25% Eu", "family": "dipole layers between amorphous silica and largely crystalline hafnia", "design": {"dopant": "Eu", "codopant": "Ti", "share": 75}, "added_cations_1e14_per_cm2": {"Eu": 1.81, "Ti": 5.44}, "method": "Learned potentials made this structure. NEP89 quenched the two films, and PET-MAD relaxed them, and then, with every mass set to 25 u, melted the middle of the stack at 5000 K, held it at 3200 K for 4.5 ps, cooled it to 1400 K in 9 ps and then to 100 K, and relaxed it. r²SCAN in VASP at 420 eV (PAW, Γ point, dipole correction) then relaxed it for up to 12 steps, towards 0.12 eV/Å. Atoms tagged 0 stayed where the potentials put them, and those tagged 2 moved as one body. A threshold shift is the vacuum step of a blank, which is the same stack with a layer of HfO₂, less this stack's. The learned potential is poor for open 4f shells, so it melted Y in place of Eu, and only the DFT relaxation tells the two apart. There Eu is trivalent, with its 4f electrons held in the core, so their levels are left out of the gap. Our DFT code has no PAW file of Eu, Gd or Yb with 4f in the core, so VASP calculated these cells. The undoped ones are our DFT code's.", "check_against_measurements": "This method missed its check: for six elements, differences between mean shifts were 0.32 V off, where 0.25 was allowed and predicting no change gives 0.44. That supports a large change's direction, and not its size. The other quantities are unchecked. No measured shift was compared for Eu. Measured with Ti alone, in other stacks: about +0.25 V for 1 nm of its oxide (Maeng et al., Applied Physics Letters 96, 082905, 2010).", "limits": "There is no silicon channel, gate metal or fixed charge, and the layer was put at the interface by hand. The potentials have no explicit long-range electrostatics. PET-MAD's energies favour large dipoles more than r²SCAN's do, so it probably exaggerates differences between layers. The slab's free faces can set its gap. The melt's height is fixed by an assumed volume for each oxide, which the added thickness mostly repeats.", "note": "This is one small glass. Its step scatters from glass to glass by 0.6 to 1.2 V, depending on the layer, so only the mean of many is a prediction. A state's shares are of its weight inside VASP's PAW spheres, and another division would give other shares.", "zero_of_the_shifts": "The blank only adds HfO₂ to HfO₂, which should shift nothing, yet its vacuum step lies 0.26 ± 0.05 V from that of the stack with no layer, for an unknown cause. So the zero of these shifts is unsure by about that much, and those from the blank were mostly more negative than the measured ones. This layer's mean shift is negative from the blank and positive from the stack with no layer, so the calculation doesn't show which way it moves a threshold.", "threshold_shift_of_all_cells_V": {"mean": -0.197, "standard_error": 0.057, "cells": 125, "mean_from_the_stack_with_no_layer": 0.061}, "left_out_of_the_mean_because": "the gap was under 0.2 eV", "r2SCAN": {"vacuum_step_hafnia_less_silica_eV": -3.049, "slab_gap_eV": 0.05, "highest_filled_state_shares": {"O": 0.99, "Si": 0.01, "Hf": 0.0, "Eu": 0.0, "Ti": 0.0}, "lowest_empty_state_shares": {"O": 0.06, "Si": 0.0, "Hf": 0.03, "Eu": 0.0, "Ti": 0.91}, "threshold_shift_V": 1.389, "largest_force_left_eV_per_angstrom": 0.546, "dopants": {"Eu": {"effective_coordination_number": 6.06, "oxygen_bond_angstrom": 2.344, "share_of_its_oxygens_on_Si": 0.64, "share_of_its_oxygens_on_Hf": 0.36}, "Ti": {"effective_coordination_number": 4.66, "oxygen_bond_angstrom": 1.905, "share_of_its_oxygens_on_Si": 0.41, "share_of_its_oxygens_on_Hf": 0.41}}, "Si_O_Si_bridges": 40, "oxygens_on_one_Si": 16, "O_O_bonds": 0}, "structure_from_the_learned_potentials": {"cell_angstrom": [10.5, 10.5, 29.0], "elements": "O O O O O O Si O O O O Si O Si O O O O O O Si Si O O O Si O O Si Si O O Si O O O Si Si O O O Si O Si O Si O O O O O Si Si Si O O Si Si O Si O Si O Si O O O Si O O O Si O Hf Hf O O Hf O Hf Hf O O Hf O O Hf O O O O O Hf Hf Hf O O O O O O Hf O Hf O O O Hf O Hf O Hf Hf Hf O O Hf O O O O O O Hf O O O O O O O O Hf O O O Hf Hf O O Hf Hf O O O O Eu O O O O Ti O Eu O Ti O Ti Ti O O O Ti O O O Ti", "tags": "01110010100100101010101110010100001011001011010001100111001001001101110112221122112222222111111122212222122211122111112121111222112112212122211111111111111111111111111", "positions_angstrom": [[5.513, 0.102, 5.556], [9.615, 0.575, 9.757], [9.091, 7.537, 16.292], [7.707, 6.397, 14.328], [1.048, 9.253, 6.319], [4.401, 6.578, 8.444], [4.154, 4.672, 9.04], [0.268, 1.223, 5.515], [4.341, 1.761, 11.53], [9.171, 1.807, 7.501], [7.974, 6.078, 5.387], [3.19, 2.254, 12.553], [6.774, 4.021, 6.365], [9.333, 6.546, 8.128], [5.46, 10.301, 12.667], [2.059, 8.61, 8.633], [7.407, 6.569, 11.609], [5.366, 3.629, 8.446], [9.34, 6.544, 9.754], [2.837, 3.448, 9.006], [6.648, 6.451, 13.04], [8.251, 4.642, 6.165], [4.073, 5.168, 10.581], [2.57, 7.484, 10.935], [3.787, 3.41, 13.658], [6.03, 10.327, 8.57], [4.247, 4.987, 6.402], [6.101, 0.29, 10.148], [10.263, 1.562, 8.653], [2.332, 8.912, 10.205], [8.074, 7.434, 7.574], [4.642, 2.486, 6.148], [9.298, 1.867, 5.881], [9.106, 3.44, 5.443], [0.228, 6.221, 14.852], [2.879, 0.58, 6.055], [4.869, 0.251, 11.198], [2.728, 5.917, 11.18], [4.71, 0.629, 8.029], [7.489, 8.835, 5.46], [2.845, 1.101, 13.651], [4.408, 0.924, 6.439], [8.856, 8.84, 10.864], [1.074, 1.582, 16.281], [7.22, 0.104, 7.516], [4.075, 5.057, 13.67], [5.75, 8.758, 8.333], [9.016, 5.047, 7.554], [2.831, 7.26, 6.499], [9.638, 0.36, 12.38], [0.982, 9.564, 10.905], [1.318, 0.357, 6.435], [1.547, 7.996, 7.226], [1.644, 3.51, 10.133], [2.915, 5.714, 12.767], [1.468, 5.09, 10.554], [7.268, 7.373, 6.14], [4.265, 6.544, 6.822], [8.078, 1.515, 14.845], [5.257, 3.793, 6.834], [1.049, 0.831, 7.972], [6.995, 1.559, 16.04], [5.643, 7.14, 6.18], [7.098, 10.354, 5.904], [2.006, 2.789, 11.584], [3.597, 9.853, 10.659], [0.276, 7.023, 7.508], [9.915, 10.069, 10.968], [7.459, 7.172, 18.114], [0.316, 2.866, 9.482], [8.124, 0.929, 5.243], [8.828, 7.233, 11.123], [2.128, 1.948, 19.673], [0.434, 1.848, 23.326], [0.435, 7.103, 23.325], [5.687, 3.001, 23.748], [0.169, 1.015, 15.09], [5.54, 3.586, 18.092], [9.188, 8.252, 23.749], [9.186, 9.688, 22.221], [0.422, 0.694, 19.602], [9.2, 1.935, 19.703], [2.18, 8.25, 23.751], [7.434, 7.104, 23.33], [7.434, 0.599, 21.74], [3.934, 0.598, 21.738], [2.185, 4.437, 22.228], [5.685, 8.252, 23.757], [9.185, 5.81, 23.698], [5.538, 4.727, 20.061], [5.796, 1.945, 19.465], [2.21, 7.253, 19.758], [5.726, 8.596, 18.378], [2.202, 8.66, 18.269], [7.468, 0.759, 19.525], [9.195, 7.164, 19.894], [7.438, 3.325, 21.933], [3.935, 5.85, 21.743], [0.438, 5.841, 21.745], [3.998, 7.343, 17.882], [0.436, 3.316, 21.936], [3.934, 7.101, 23.329], [5.682, 0.561, 23.695], [2.184, 9.686, 22.22], [0.38, 9.732, 18.15], [0.435, 8.565, 21.927], [2.188, 5.808, 23.699], [5.686, 4.441, 22.224], [0.414, 7.206, 17.995], [3.989, 0.809, 19.555], [5.666, 7.225, 19.853], [5.684, 9.689, 22.226], [9.188, 4.439, 22.227], [7.396, 5.887, 19.704], [3.898, 5.832, 15.093], [9.345, 4.653, 20.019], [2.225, 3.41, 18.292], [5.722, 9.969, 20.054], [2.183, 2.998, 23.756], [7.478, 9.712, 18.157], [3.935, 3.324, 21.939], [7.81, 1.763, 17.49], [2.144, 4.686, 20.06], [3.932, 6.073, 19.629], [3.788, 4.68, 18.113], [9.184, 0.558, 23.693], [3.936, 8.572, 21.94], [0.434, 0.591, 21.742], [4.055, 8.994, 14.743], [5.886, 0.377, 15.668], [7.434, 5.851, 21.745], [5.907, 2.806, 16.164], [9.181, 8.51, 18.409], [9.185, 3.0, 23.753], [5.683, 5.81, 23.698], [4.007, 9.818, 18.18], [7.435, 1.855, 23.323], [0.478, 6.006, 19.69], [7.434, 8.572, 21.939], [2.183, 0.556, 23.692], [3.934, 1.851, 23.324], [9.197, 3.411, 18.266], [2.182, 9.964, 20.021], [8.831, 4.964, 16.712], [5.9, 7.938, 16.217], [0.326, 1.95, 17.724], [3.977, 1.772, 15.594], [6.077, 5.302, 16.882], [2.253, 8.129, 16.235], [5.608, 5.204, 13.139], [10.39, 9.052, 14.29], [3.982, 7.486, 15.894], [2.254, 0.441, 16.379], [1.947, 9.71, 14.579], [9.742, 7.034, 12.46], [9.502, 7.452, 14.221], [7.408, 4.114, 18.689], [7.209, 6.45, 16.305], [9.171, 0.167, 14.112], [0.507, 4.65, 17.998], [5.784, 7.768, 13.305], [9.196, 9.905, 20.06], [10.285, 6.042, 16.565], [1.983, 2.951, 16.176], [7.849, 9.352, 14.194], [3.905, 2.167, 17.88], [5.909, 9.383, 14.134]]}, "structure_after_r2SCAN": {"cell_angstrom": [10.5, 10.5, 29.0], "elements": "O O O O O O Si O O O O Si O Si O O O O O O Si Si O O O Si O O Si Si O O Si O O O Si Si O O O Si O Si O Si O O O O O Si Si Si O O Si Si O Si O Si O Si O O O Si O O O Si O Hf Hf O O Hf O Hf Hf O O Hf O O Hf O O O O O Hf Hf Hf O O O O O O Hf O Hf O O O Hf O Hf O Hf Hf Hf O O Hf O O O O O O Hf O O O O O O O O Hf O O O Hf Hf O O Hf Hf O O O O Eu O O O O Ti O Eu O Ti O Ti Ti O O O Ti O O O Ti", "tags": "01110010100100101010101110010100001011001011010001100111001001001101110112221122112222222111111122212222122211122111112121111222112112212122211111111111111111111111111", "positions_angstrom": [[5.513, 0.102, 5.556], [9.626, 0.563, 9.75], [9.095, 7.194, 16.189], [7.664, 6.187, 14.2], [1.048, 9.253, 6.319], [4.401, 6.578, 8.444], [4.155, 4.679, 9.006], [0.268, 1.223, 5.515], [4.307, 1.664, 11.5], [9.171, 1.807, 7.501], [7.974, 6.078, 5.387], [3.112, 2.161, 12.445], [6.774, 4.021, 6.365], [9.333, 6.546, 8.128], [5.538, 10.238, 12.642], [2.059, 8.61, 8.633], [7.383, 6.548, 11.517], [5.366, 3.629, 8.446], [9.374, 6.458, 9.736], [2.837, 3.448, 9.006], [6.604, 6.3, 12.911], [8.251, 4.642, 6.165], [4.059, 5.173, 10.553], [2.496, 7.47, 11.006], [3.747, 3.26, 13.568], [6.03, 10.327, 8.57], [4.247, 4.987, 6.402], [6.146, 0.323, 10.142], [10.263, 1.562, 8.653], [2.365, 8.879, 10.189], [8.074, 7.434, 7.574], [4.642, 2.486, 6.148], [9.298, 1.867, 5.881], [9.106, 3.44, 5.443], [0.21, 5.902, 14.696], [2.879, 0.58, 6.055], [4.92, 0.192, 11.168], [2.712, 5.893, 11.154], [4.71, 0.629, 8.029], [7.489, 8.835, 5.46], [2.732, 0.972, 13.488], [4.408, 0.924, 6.439], [8.905, 8.764, 10.796], [1.092, 1.304, 16.135], [7.22, 0.104, 7.516], [4.098, 4.883, 13.552], [5.75, 8.758, 8.333], [9.016, 5.047, 7.554], [2.831, 7.26, 6.499], [9.685, 0.226, 12.344], [1.023, 9.566, 10.879], [1.318, 0.357, 6.435], [1.547, 7.996, 7.226], [1.612, 3.513, 10.08], [2.922, 5.627, 12.741], [1.446, 5.08, 10.538], [7.268, 7.373, 6.14], [4.265, 6.544, 6.822], [8.059, 1.318, 14.659], [5.257, 3.793, 6.834], [1.049, 0.831, 7.972], [7.058, 1.3, 15.918], [5.643, 7.14, 6.18], [7.098, 10.354, 5.904], [1.942, 2.735, 11.508], [3.648, 9.765, 10.686], [0.276, 7.023, 7.508], [9.942, 10.002, 10.898], [7.509, 6.908, 18.012], [0.269, 2.902, 9.436], [8.124, 0.929, 5.243], [8.826, 7.165, 11.058], [2.15, 1.579, 19.494], [0.468, 1.508, 23.108], [0.469, 6.762, 23.106], [5.721, 2.661, 23.529], [0.137, 0.793, 14.976], [5.558, 3.243, 18.004], [9.223, 7.912, 23.53], [9.22, 9.348, 22.002], [0.458, 0.342, 19.404], [9.248, 1.566, 19.549], [2.214, 7.91, 23.532], [7.468, 6.764, 23.111], [7.468, 0.258, 21.521], [3.968, 0.258, 21.519], [2.219, 4.097, 22.009], [5.719, 7.912, 23.538], [9.219, 5.47, 23.479], [5.547, 4.376, 19.882], [5.828, 1.55, 19.294], [2.234, 6.893, 19.576], [5.768, 8.255, 18.231], [2.232, 8.312, 18.082], [7.522, 0.42, 19.331], [9.254, 6.79, 19.699], [7.472, 2.984, 21.714], [3.969, 5.51, 21.524], [0.472, 5.501, 21.526], [4.001, 7.046, 17.739], [0.47, 2.975, 21.717], [3.968, 6.76, 23.11], [5.716, 0.22, 23.476], [2.218, 9.345, 22.001], [0.409, 9.394, 17.978], [0.469, 8.225, 21.708], [2.222, 5.468, 23.48], [5.72, 4.101, 22.005], [0.47, 6.885, 17.821], [4.019, 0.451, 19.354], [5.692, 6.85, 19.664], [5.718, 9.349, 22.006], [9.223, 4.099, 22.008], [7.414, 5.513, 19.48], [4.045, 5.6, 15.013], [9.406, 4.302, 19.84], [2.264, 3.068, 18.143], [5.746, 9.609, 19.876], [2.217, 2.657, 23.537], [7.517, 9.385, 18.007], [3.969, 2.983, 21.72], [7.909, 1.417, 17.342], [2.168, 4.332, 19.886], [3.956, 5.746, 19.424], [3.791, 4.34, 17.956], [9.218, 0.218, 23.474], [3.97, 8.232, 21.721], [0.468, 0.251, 21.522], [4.1, 8.894, 14.708], [5.973, 0.097, 15.599], [7.468, 5.511, 21.526], [5.975, 2.541, 16.096], [9.223, 8.165, 18.246], [9.219, 2.66, 23.534], [5.717, 5.47, 23.479], [4.04, 9.493, 17.989], [7.469, 1.514, 23.104], [0.523, 5.665, 19.49], [7.468, 8.232, 21.72], [2.218, 0.215, 23.473], [3.968, 1.51, 23.105], [9.247, 3.067, 18.128], [2.214, 9.604, 19.826], [8.83, 4.664, 16.667], [5.932, 7.67, 16.138], [0.356, 1.626, 17.592], [4.025, 1.452, 15.409], [6.153, 5.022, 17.054], [2.27, 7.85, 16.071], [5.613, 5.002, 12.95], [10.336, 8.819, 14.3], [4.039, 7.286, 15.748], [2.25, 0.155, 16.208], [1.934, 9.461, 14.306], [9.741, 6.899, 12.379], [9.485, 7.204, 14.14], [7.451, 3.637, 18.654], [7.251, 6.128, 16.202], [9.168, -0.069, 14.022], [0.556, 4.312, 17.828], [5.658, 7.563, 13.231], [9.234, 9.546, 19.881], [10.346, 5.694, 16.418], [1.996, 2.675, 16.06], [7.857, 9.07, 14.076], [3.935, 1.85, 17.751], [5.946, 9.192, 14.043]]}, "run_times": ["melt and quench of 2 cells with the learned potential PET-MAD, 64 runs (167 atoms): 2,162 to 5,588 s each on 4 vCPUs (AMD EPYC, Intel Xeon).", "r²SCAN relaxation in VASP, 128 runs (167 atoms): 905 to 18,581 s each on 16 vCPUs (AMD EPYC, Intel Xeon).", "HSE06 single point in VASP, 4 runs (167 atoms): 1,545 to 2,309 s each on 16 vCPUs (AMD EPYC)."]}